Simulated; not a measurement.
{"formula": "MnCoPdAl", "space_group": "F-43m", "property": "relaxed structure and formation energy", "method": {"name": "r²SCAN", "program": "dft", "known_error": "On magnetic metals in our tests, it missed measured formation enthalpies by 0.08 eV per atom and volumes by 2% on average. Its competing phases and elements may have used any of our builds. Put on one zero, their energies agreed within 0.13 meV per atom in nine of ten, but about one magnetic run in fifty ended in another state."}, "notes": ["A learned potential took the relaxation's first steps, and DFT finished it. No distortion of lower symmetry was looked for, except any that an order of spins or orbitals brings, so the crystal may be unstable against one.", "The hull is built from a list of measured and predicted phases of these elements, in the same method. Most of those were relaxed by a learned potential and then loosely by DFT, which in a few left the potential's cell as it was.", "In our tests the cohesive energies of 22 transition metals missed by 0.4 eV per atom on average, and a compound carries its elements' errors in proportion.", "The states at the Fermi level are averaged over about 0.1 eV.", "Our list of phases has no other structure of this formula, so none was compared.", "r²SCAN puts the magnetic metals Cr, Fe and Co too low in energy beside many of their compounds, so one that has been made can seem unstable, most of all where that element is among its competing phases. In our tests, the formation energies of CoSb, Co₂P, Zr₂Co, HfCo₂, FeGe, FeSi and Cr₃Si lay about 0.1 to 0.2 eV per atom above measured ones, but those of Pt's alloys with Cr or Fe (CrPt₃, FePt, FePt₃ and Fe₃Pt) lay about as far below.", "r²SCAN can give a metal moments that are too large, or that the real one lacks, and can choose the wrong order."], "values": {"formation_energy_eV_per_atom": -0.538, "energy_above_hull_meV_per_atom": 20, "cohesive_energy_eV_per_atom": 4.45, "band_gap_eV": 0.0, "states_at_fermi_level_per_eV_per_atom": 0.23, "unenhanced_sommerfeld_coefficient_mJ_per_K2_per_mol_of_atoms": 0.53, "density_g_per_cm3": 7.8, "volume_Å3_per_atom": 13.17, "magnetic_order": "ferromagnetic", "kind_of_order_is_decided_in_this_method": true, "net_moment_μB_per_formula_unit": 5.05, "dimensions_of_bonding": 3, "is_polar": false, "nearest_neighbours_Å": {"Co–Al": 2.58, "Mn–Co": 2.58, "Mn–Pd": 2.58}, "neighbours": {"Mn": "4 Pd at 2.58 Å, 4 Co at 2.58 Å and 6 Al at 2.98 Å", "Co": "4 Mn at 2.58 Å, 4 Al at 2.58 Å and 6 Pd at 2.98 Å", "Pd": "4 Mn at 2.58 Å, 4 Al at 2.58 Å and 6 Co at 2.98 Å", "Al": "4 Co at 2.58 Å, 4 Pd at 2.58 Å and 6 Mn at 2.98 Å"}, "lowest_mixture_of_other_formulas": [{"formula": "PdAl", "space_group": "P2_13", "share_of_atoms": 0.5, "formation_energy_eV_per_atom": -0.926, "structure_is_from": "the Materials Project"}, {"formula": "MnCo2", "space_group": "Cmmm", "share_of_atoms": 0.25, "formation_energy_eV_per_atom": -0.151, "structure_is_from": "our own calculations"}, {"formula": "Mn2Co", "space_group": "I4/mmm", "share_of_atoms": 0.25, "formation_energy_eV_per_atom": -0.227, "structure_is_from": "our own calculations"}], "energy_above_that_mixture_meV_per_atom": 20}, "structure": {"cell": {"a": 5.95}, "sites": [["Mn", "4a", 0, 0, 0], ["Co", "4c", 0.25, 0.25, 0.25], ["Pd", "4d", 0.75, 0.75, 0.75], ["Al", "4b", 0.5, 0.5, 0.5]], "relaxed_in": "r²SCAN", "before_relaxation": {"source": "a calculated one from the Open Quantum Materials Database", "space_group": "F-43m", "cell": {"a": 5.952}, "sites": [["Mn", "4a", 0, 0, 0], ["Co", "4c", 0.25, 0.25, 0.25], ["Pd", "4d", 0.75, 0.75, 0.75], ["Al", "4b", 0.5, 0.5, 0.5]]}}, "notes_on_the_results": {"notes": ["The formation energy is relative to antiferromagnetic δ-Mn (lower in r²SCAN than its usual form), ferromagnetic fcc Co (lower in r²SCAN than its usual form), fcc Pd (ferromagnetic in r²SCAN, unlike the real metal; the moments lower that metal by about 10 meV per Pd atom) and fcc Al."]}, "run_times": {"relaxation_and_ground_state": ["The learned potential PET-OMat, first guess at the structure, which DFT may not use (4 atoms): 16 s on 4 vCPUs (Intel Xeon).", "r²SCAN single point, 8 runs (spin-polarised): from 7 s (4 atoms, 6×6×6 k-mesh) to 69 s (16 atoms, 256 k-points, light settings) on 4 vCPUs (Intel Xeon), summing to 3.1 min.", "r²SCAN single point, 4 runs (spin-polarised): from 9 s to 15 s (both of those: 16 atoms, 256 k-points, light settings) on 16 vCPUs, summing to 45 s.", "r²SCAN relaxation (4 atoms, 9×9×9 k-mesh, spin-polarised, 5 steps): 11 s on 4 vCPUs (Intel Xeon).", "r²SCAN relaxation, 5 runs (spin-polarised): from 9 s (8 atoms, 392 k-points, 6 steps) to 24 s (8 atoms, 810 k-points, 4 steps) on 16 vCPUs, summing to 76 s.", "r²SCAN single point with band energies, 2 runs (4 atoms, 16×16×16 k-mesh, spin-polarised): 30 s (bands at 145 k-points) and 32 s (bands at 5 k-points) on 4 vCPUs (Intel Xeon).", "Together these used 51 vCPU-minutes."]}}